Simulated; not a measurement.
{"formula": "Sc3VO7", "space_group": "C222_1", "property": "refractive index and optical absorption", "method": {"name": "r²SCAN by independent particles, moved to HSE06's gap, without excitons, local fields, phonons or spin–orbit coupling", "program": "dft", "known_error": "In our tests on 54 crystals with direct gaps over 1.2 eV, it missed the refractive index measured below the gap by 3% on average, while Abbe numbers were about a quarter too high, and absorption near the edge was often only half the measured."}, "notes": ["The onsets share the error of HSE06's gap. In our tests on 25 oxides of early transition metals to which it gave 2 to 4 eV, HSE06 missed the measured gap, mostly an edge of absorption, by 0.4 eV on average, and was usually too wide.", "The remaining notes are on the crystal's structure and ground state.", "The gap in r²SCAN is typically 20 to 30% too narrow, by our tests."], "values": {"refractive_index_at_long_wavelengths": 2.31, "electronic_permittivity": 5.33, "refractive_index_at_589_nm": 2.43, "refractive_index_at_589_nm_by_polarisation": {"along a": 2.41, "along b": 2.49, "along c": 2.39}, "birefringence_at_long_wavelengths": 0.094, "birefringence_at_589_nm": 0.1, "abbe_number": 13, "onset_of_direct_absorption_at_1_per_μm_eV": 3.13, "onset_above_band_gap_eV": 0.23, "onset_of_direct_absorption_at_10_per_μm_eV": 3.44, "direct_absorption_at_589_nm_per_μm": 0, "efficiency_of_an_ideal_solar_cell_0.5_μm_thick_by_direct_absorption_percent": 3.3}, "structure": {"cell": {"a": 7.125, "b": 9.779, "c": 6.895}, "sites": [["Sc", "4a", 0.0582, 0, 0], ["Sc", "8c", 0.2294, 0.2712, 0.7621], ["V", "4a", 0.5133, 0, 0], ["O", "4b", 0, 0.1265, 0.25], ["O", "4b", 0, 0.5685, 0.25], ["O", "4b", 0, 0.8539, 0.25], ["O", "8c", 0.1711, 0.3713, 0.0558], ["O", "8c", 0.2049, 0.3735, 0.4761]], "relaxed_in": "r²SCAN", "starting_structure": "a guess, made by putting other elements into a known structure and scaling its cell"}, "ground_state": {"method": "r²SCAN", "program": "dft", "energy_above_hull_meV_per_atom": 70, "magnetic_order": "none"}, "notes_on_the_results": {"notes": ["Every transition is moved up by 1.09 eV, which makes the least direct gap 3.02 eV, as in HSE06. The band gap in HSE06 is 2.90 eV, and without phonons nothing is absorbed between the two.", "The transition across r²SCAN's least direct gap, at Γ, is weak: its Kane energy 2|p|²/m is 0.25 eV, as a mean over polarisations (0.75 along a, 0.00 along b and 0.00 along c). That is summed over the 2 transitions within about 0.03 eV of the lowest. No transition at that point up to 3.0 eV higher has a mean Kane energy of 1 eV.", "Some polarisation reaches 1 per μm at 3.05 eV, and at 3.22 eV all of them do, a spread of 0.17 eV. By axis, it is first reached at 3.05 eV along a, 3.22 eV along b and 3.18 eV along c.", "Up to 10 eV, the mean ε₂, smoothed, has peaks of 5.4 at 4.3 eV and 7.2 at 9.3 eV.", "Sunlight (AM1.5G) offers 2.4 mA/cm² above the band gap of 2.90 eV, of which a film 500 nm thick on a mirror, with no reflection at its front, absorbs 1.4 by direct transitions. With only the radiative loss of a perfect absorber with that gap, a film's efficiency would be 3.3%."]}, "run_times": {"this_property": ["HSE06 single point (22 atoms, 48 k-points): 22 s on 16 vCPUs (AMD EPYC).", "r²SCAN single point with independent-particle optics, 2 runs (22 atoms, 72 k-points): 44 s (1 k-point for the optics, 70 empty bands) and 6.0 min (97 empty bands) on 4 vCPUs (Intel Xeon).", "Together these used 33 vCPU-minutes."]}}